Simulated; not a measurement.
{"formula": "Cs8Sb2Te", "space_group": "Immm", "property": "spin–orbit splittings at the band edges", "method": {"name": "r²SCAN with spin–orbit coupling", "program": "dft", "known_error": "In our tests on 11 semiconductors with no atom heavier than tellurium, r²SCAN's split-off energies were typically 5% under the measured ones (in Carrier and Wei, arXiv:cond-mat/0403409), while its gaps are usually too narrow, and its spin splittings have had only one test against measurement (Sakano et al., arXiv:1205.3005)."}, "notes": ["The bands, and so the gap, were made self-consistent with spin–orbit coupling, with no atom moved.", "The crystal has an inversion, which with time reversal keeps every level twofold, so no band's spins are split.", "Coordinates of k are in the reciprocal axes of the conventional cell.", "The remaining notes are on the crystal's structure and ground state.", "Without spin–orbit coupling, a narrow gap in r²SCAN+rVV10 of a compound of Sb, Te, Hg or Tl can be too wide as well as too narrow."], "values": {"r²SCAN_gap_without_the_coupling_eV": 0.88, "r²SCAN_gap_with_the_coupling_eV": 0.82, "valence_top_at": "near k = (0.41, 0, 0.99)", "conduction_bottom_at": "Γ", "valence_spin_splitting_meV": 0, "valence_spin_splitting_coefficient_α_eV_Å": 0, "conduction_spin_splitting_meV": 0, "conduction_spin_splitting_coefficient_α_eV_Å": 0}, "structure": {"cell": {"a": 6.312, "b": 9.122, "c": 18.987}, "sites": [["Cs", "4g", 0, 0.2759, 0], ["Cs", "4i", 0, 0, 0.1774], ["Cs", "8l", 0, 0.2332, 0.3476], ["Sb", "4j", 0.5, 0, 0.3184], ["Te", "2b", 0, 0.5, 0.5]], "relaxed_in": "r²SCAN+rVV10", "starting_structure": "a calculated one from the Alexandria database"}, "ground_state": {"method": "r²SCAN+rVV10", "program": "dft", "energy_above_hull_meV_per_atom": 5, "magnetic_order": "none"}, "notes_on_the_results": {"notes": ["Without the coupling, neither edge is a threefold level that lies clear of the other bands, so no split-off energy is given."]}, "run_times": {"this_property": ["r²SCAN single point, 2 runs (11 atoms): 11 s (16 k-points) and 34 s (64 k-points) on 4 vCPUs (Intel Xeon).", "r²SCAN single point with band energies (11 atoms, 48 k-points, bands at 42 k-points): 12 s on 16 vCPUs (Intel Xeon).", "r²SCAN single point with band energies, 2 runs (11 atoms, 48 k-points): 23 s (bands at 10 k-points) and 29 s (bands at 17 k-points) on 4 vCPUs (Intel Xeon).", "r²SCAN+SOC single point with band energies (11 atoms, 24 k-points, with a search for the band edges over many further k-points): 27 s on 16 vCPUs (Intel Xeon).", "Together these used 17 vCPU-minutes."]}}